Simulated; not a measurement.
{"formula": "SiC", "space_group": "R3m", "property": "point defect", "of": {"defect": "interstitial Li"}, "method": {"name": "HSE06 supercell at one k-point, with the atoms held where r²SCAN left them after a search in PBEsol, and corrected for its size", "program": "VASP 6.6.1, with our DFT code for the band gap and the permittivities, and pydefect 0.10.1 for the correction", "known_error": "This sort of defect wasn't checked systematically, but donors' levels deeper than 0.1 eV were 0.3 eV from measured ones on average, and anion vacancies' 0.5 eV."}, "notes": ["Charges from +1 to −1 were calculated, in a supercell of 126 atoms whose images lie 9.2 Å apart. There, at one mean-value k-point, away from Γ, VASP relaxed eight defect structures with PBEsol, and then, with r²SCAN, the best at each charge that the defect held. A relaxation stops, often at its first step in the second functional, once it is predicted to gain under 4 meV more in the first or 8 meV in the second, and that gain is counted. One that runs out of steps may have up to 50 meV left. The size correction (after Kumagai and Oba) uses a static permittivity of 9.8 to 10.2 by axis.", "Only its likeliest places were calculated, so a lower one may have been missed. Only the nearest neighbours are listed, so longer bonds may be left out.", "The remaining notes are on the crystal's structure and ground state.", "The gap in r²SCAN is typically 20 to 30% too narrow, by our tests."], "caution": "Some of these results are doubtful; see the notes after them.", "values": {"host_band_gap_eV": 2.74, "stable_charges": [1, 0], "transition_levels": [{"charges": "+1/0", "above_valence_band_eV": 2.67, "below_conduction_band_eV": 0.07, "kind": "shallow donor"}]}, "structure": {"cell": {"a": 3.079, "c": 52.864}, "sites": [["Si", "3a", 0, 0, 0], ["Si", "3a", 0, 0, 0.0953], ["Si", "3a", 0, 0, 0.2381], ["Si", "3a", 0, 0, 0.381], ["Si", "3a", 0, 0, 0.5238], ["Si", "3a", 0, 0, 0.6191], ["Si", "3a", 0, 0, 0.8095], ["C", "3a", 0, 0, 0.0357], ["C", "3a", 0, 0, 0.131], ["C", "3a", 0, 0, 0.2739], ["C", "3a", 0, 0, 0.4168], ["C", "3a", 0, 0, 0.5595], ["C", "3a", 0, 0, 0.6548], ["C", "3a", 0, 0, 0.8453]], "relaxed_in": "r²SCAN", "starting_structure": "a calculated one from the Materials Project"}, "ground_state": {"method": "r²SCAN", "program": "our DFT code", "energy_above_hull_meV_per_atom": 0, "magnetic_order": "none"}, "notes_on_the_results": {"notes": ["VASP then ran HSE06 on two of the defect's structures and on the perfect cell, with the atoms held. Those are the states that were stable in r²SCAN or might become so, and the hybrid hasn't tested any other charge. The valence-band top is the perfect cell's highest level, moved by r²SCAN's step from its k-point to the true top, and the gap of 2.7 eV is HSE06's by our DFT code.", "As the Fermi level rises through the gap, the defect's charge goes from +1 to 0. (+1/0) is shallow: no deeper state of its electron was found, and a hydrogen-like model with a calculated band mass of 0.5 free-electron masses binds it by roughly 0.069 eV. No negative state was found to be stable in the gap.", "Counting from the valence-band top, the study from r²SCAN's energies, in the same gap, has (+1/0) shallow, about 0.069 eV from the conduction-band bottom by a hydrogen-like model.", "At a charge of +1, it has 4 C at 1.89 Å and 6 Si at 2.26 Å.", "A shallow level's depth isn't the hybrid's own, since the model takes its mass and permittivity from the study in r²SCAN. HSE06 often makes so wide a gap too narrow, by a few tenths of an eV or, in the widest, by over 2 eV, so levels may lie further from one edge or both than is given, and one just inside the true gap may be missed."]}, "run_times": {"this_property": ["Our DFT code, r²SCAN single point (14 atoms, 64 k-points): 6 s on 4 vCPUs (AMD EPYC).", "Our DFT code, HSE06 single point with band energies (14 atoms, 64 k-points, bands at 1 k-point): 23 s on 16 vCPUs (AMD EPYC).", "Our DFT code, r²SCAN single point with band energies (14 atoms, 169 k-points, bands at 4 k-points): 10 s on 4 vCPUs (AMD EPYC).", "Our DFT code, r²SCAN DFPT Γ-point phonons, permittivity and Born charges with their ground state (14 atoms, 64 k-points, further k-points of its own for the field's response): 23 s on 16 vCPUs (AMD EPYC).", "pydefect, finite-size charge corrections, 9 runs: 3 to 4 s each on 4 vCPUs, summing to 29 s.", "Its runs, timed or not, include those on the perfect crystal, and the semilocal search for the defect's structures."]}}